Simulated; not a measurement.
{"title": "H₂O breaking the Si–N back bond of (*N)₃Si(NH₂), on amorphous Si₃N₄ with 4.3 NH₂ and 4.3 NH per nm², at site 1", "sort": "cleavage of a back bond", "process": "chemical etching, by neutral molecules or atoms in a vacuum, with no ions, light or solvent", "equation": "(*N)₃Si(NH₂) + H₂O(g) → (*N)₂Si(NH₂)(OH) + *NH", "notation": "A star marks an atom that is bound to the rest of the solid, a dot a dangling bond, and (g) one molecule or atom in the gas.", "surface": "amorphous Si₃N₄ with 4.3 NH₂ and 4.3 NH per nm². The values are those of this slab's site 1 alone, and a glass's other sites can differ widely, even with the same formula.", "molecules": ["H₂O, water"], "series": [{"series": "A molecule breaks one of a surface atom's bonds (the proton's relay: none; the surface: amorphous Si₃N₄ with 4.3 NH₂ and 4.3 NH per nm²; the site: 1; the bond: to *N (a back bond); the atom's end groups: (NH₂); the atom's bonds to the solid: 3)", "what_changes": "the etchant", "here": "H₂O"}, {"series": "A molecule breaks one of a surface atom's bonds (the etchant: H₂O; the proton's relay: none; the surface: amorphous Si₃N₄ with 4.3 NH₂ and 4.3 NH per nm²; the site: 1; the bond: to *N (a back bond); the atom's bonds to the solid: 3)", "what_changes": "the atom's end groups", "here": "(NH₂)"}, {"series": "A molecule breaks one of a surface atom's bonds (the etchant: H₂O; the proton's relay: none; the atom's end groups: (NH₂); the atom's bonds to the solid: 3; the kind of bond: one to the solid)", "what_changes": "the surface and its site, and where an atom has unlike bonds the one that breaks", "here": "amorphous Si₃N₄ with 4.3 NH₂ and 4.3 NH per nm²; site 1; (*N)₃Si(NH₂); bond to *N (a back bond)"}], "method": {"slab": "The slab was cut from a glass that learned NEP potentials quenched from the melt, and that r²SCAN+rVV10 relaxed to zero stress. Its lower part is held, and the cut bonds there are capped with H. The learned PET-MAD-S 1.6 annealed both the glass and the slab's top, and r²SCAN+rVV10 then chose among several forms. For this record DFT relaxed all but the 39 held atoms of the slab's 105 (Si₃₁N₄₆H₂₈), in a periodic cell of 10.73 by 10.87 Å at 87° (1.16 nm²) that is 22.5 Å high. The cell's sides and the held atoms' places were set beforehand, with our DFT code, another plane-wave PAW code.", "dft": "Plane-wave PAW DFT in VASP 6.6.1, with a cutoff of 500 eV, the Γ point alone, Gaussian smearing of 0.01 eV and a dipole correction. Each gas is one molecule in a box, at the same cutoff. The PAW datasets are VASP's H_GW, N_GW_new, O_GW_new and Si, whose projectors are applied in real space on slabs. Structures were converged on r²SCAN+rVV10's own forces, to 0.03 eV/Å unless a doubt says otherwise, by our optimiser, in which a learned potential only chooses the next point. Each energy is then a single point from a fresh start, with its total moment held at a whole number. Where a closed shell on a slab had orbitals that polarise easily, or a narrow gap, a start with opposed moments was tried too, and a triplet if that won, if the gap was narrow or, in r²SCAN+rVV10, if one atom had filled and empty levels close together. A molecule with a small gap was tried at other total moments. Other methods began from r²SCAN+rVV10's moments, and on a slab kept an open shell's total. The lowest state is given, and that search can miss a lower one. The values in HSE06-D3(BJ), rev-vdW-DF2 and RPBE are such single points on r²SCAN+rVV10's structures, and not those methods' own minima or saddles. RPBE has no dispersion term, so can put a state that dispersion binds, as it does a large adsorbed molecule, far too high. Short launches in RPBE start each run, seed its spins, and print the charges of r²SCAN+rVV10's orbitals, which they then hold still. Their energies and forces, of which VASP can warn, aren't used. HSE06's exact exchange is on VASP's coarser grid (PRECFOCK = Fast), which by an estimate puts about 1% of such cases off by 0.02 to 0.05 eV, or over 10% of a small value.", "search": "Paths were searched with the potential PET-MAD (PET-MAD-S 1.6, learned from r²SCAN without spin), with D3(BJ) added. From 3 choices of reacting atoms it relaxed 179 poses with the bonds half made, tried to climb from 26 of them to saddles, and drove the bonds from 16 other starts, and found 42 paths, repeats included. 5 of the lowest paths were then tried in DFT. The record gives one that runs downhill from the gas if there is one, and otherwise the lowest, preferring those without side reactions. Each saddle has a negative curvature in DFT, and was followed down on both sides. A lower path, or another reaction altogether, may exist. Any barrier between the gas and the path's start wasn't searched for in DFT. Beside those counts, a second search from 40 new starts, with another learned potential, offered DFT two further paths. The path that is given came from it. The lowest product was also sought by a second search, from new starts.", "zero_point_terms": "They are harmonic, from the vibrations of 12 atoms at and around the reacting bonds, with all the others held. DFT's are from central differences of 0.03 Å, which soften the turning of an X–H, so that a free H₂'s or HF's reads up to about 200i cm⁻¹. "}, "known_errors": ["Where 17 saddles from the same search were set against experiments, mostly for small molecules on silicon and metals, r²SCAN+rVV10's energy from the gas was off by 0.38 eV on average (70% of their mean size), and too low in 16. Against seven measured activation energies of eliminations from silanes, halodisilanes and germanes in the gas, r²SCAN+rVV10 with zero-point terms was off by 0.18 eV on average (8%), and missed our mark on the changes between like reactions (0.28 eV off, or about 100% of their mean size). On those molecules ωB97M-V (7%) and CCSD(T) (5%) met our marks. The highest step of one atom's removal didn't predict the measured activation energies of eight whole etches of Si and SiO₂, and missed our mark. Three of those, all by halogens or their atoms, had a stage for which no path to a stable product was found, and the other five were off by 0.8 eV on average (about 80%). These checks, and any counts of repeated searches, are from calculations in our DFT code, another code. The quickest 26 of 28 steps that were searched afresh in both codes had the same sort of outcome, though in one a search found only a part of the path. Their r²SCAN+rVV10 barriers and other energies differed by a mean 0.018 eV (under 2%), and by at most 0.05 eV but for two reaction energies (0.13 and 0.28 eV), whose searches probably found different products. The other 2 weren't compared.", "In a random 44 steps with a whole barrier, a harder search from another seed moved that by a mean 0.04 eV (3%), and lowered no highest saddle by over 0.05 eV, but in two it found only a barrier 0.3 or 0.5 eV (5 or 48%) higher. Of eight with a partial or stray path, it lowered one by 1.05 eV (75% of those barriers' mean). Of 11 with no barrier, it gave a saddle in one. ", "Energies are electronic ones, extrapolated to no smearing, with no zero-point, thermal or entropy terms and no spin–orbit coupling. They hold for this slab and coverage, and the slab's size wasn't varied for this case."], "doubts": ["This is one patch of 1.2 nm² of one glass, whose sites differ from each other and from other patches'. Its top has tetrahedra that share an edge, which may be unusually reactive."], "reacting_bonds": {"mechanism_searched": "The reacting Si atom gains OH, and the N atom from which it parts gains H.", "site_and_mechanism": "directly", "bonds_to_form": ["Si71–O106", "N58–H107"], "bonds_to_break": ["O106–H107", "Si71–N58"]}, "outcome": "One saddle was found on the path.", "values": [{"quantity": "barrier", "definition": "The energy of the saddle less that of the path's start.", "eV": {"r²SCAN+rVV10": 0.91, "HSE06-D3(BJ)": 1.0, "rev-vdW-DF2": 0.87, "RPBE": 1.07}, "agreement": "The slab's 3 methods with dispersion span 0.13 eV, or 14% of r²SCAN+rVV10's value.", "zero_point_term_to_add_eV": {"r²SCAN+rVV10": -0.09}}, {"quantity": "saddle's energy from the gas", "definition": "The energy of the saddle less that of the reactants apart. It's negative where the saddle lies below the gas's level.", "eV": {"r²SCAN+rVV10": 0.17, "HSE06-D3(BJ)": 0.3, "rev-vdW-DF2": 0.19, "RPBE": 0.85}, "agreement": "The slab's 3 methods with dispersion agree on the sign, and span 0.13 eV, or 76% of r²SCAN+rVV10's value. RPBE, without dispersion, has the same sign as r²SCAN+rVV10.", "zero_point_term_to_add_eV": {"r²SCAN+rVV10": 0.03}}, {"quantity": "reverse barrier", "definition": "The energy of the saddle less that of the path's end.", "eV": {"r²SCAN+rVV10": 1.72, "HSE06-D3(BJ)": 1.75, "rev-vdW-DF2": 1.55, "RPBE": 1.81}, "agreement": "The slab's 3 methods with dispersion span 0.20 eV, or 12% of r²SCAN+rVV10's value.", "zero_point_term_to_add_eV": {"r²SCAN+rVV10": -0.1}}, {"quantity": "adsorption energy", "definition": "The energy of the path's start less that of the reactants apart. It's negative where the gas binds, before it reacts. Only places near the reacting sites were searched.", "eV": {"r²SCAN+rVV10": -0.73, "HSE06-D3(BJ)": -0.7, "rev-vdW-DF2": -0.67, "RPBE": -0.23}, "agreement": "The slab's 3 methods with dispersion agree on the sign, and span 0.06 eV, or 8% of r²SCAN+rVV10's value. RPBE, without dispersion, has the same sign as r²SCAN+rVV10.", "zero_point_term_to_add_eV": {"r²SCAN+rVV10": 0.12}}, {"quantity": "reaction energy", "definition": "The energy of the path's end less that of the reactants apart. It's negative where the step releases energy. The product is the minimum in which this path ends, and may not be the lowest.", "eV": {"r²SCAN+rVV10": -1.55, "HSE06-D3(BJ)": -1.45, "rev-vdW-DF2": -1.35, "RPBE": -0.97}, "agreement": "The slab's 3 methods with dispersion agree on the sign, and span 0.20 eV, or 13% of r²SCAN+rVV10's value. RPBE, without dispersion, has the same sign as r²SCAN+rVV10.", "zero_point_term_to_add_eV": {"r²SCAN+rVV10": 0.13}}, {"quantity": "reaction energy to the lowest product found", "definition": "The same equation's energy, to the lowest product of a separate search over sites and conformers, which a learned potential proposed and DFT relaxed. No path to that product was calculated. This case's series take this value. Its route or site: directly. In it N58 is bonded to H107, Si61 and Si41; Si71 is bonded to O106, N103, N70 and N66; O106 is bonded to H108 and Si71; H107 is bonded to N58.", "eV": {"r²SCAN+rVV10": -1.66, "HSE06-D3(BJ)": -1.56, "rev-vdW-DF2": -1.47, "RPBE": -1.09}, "agreement": "The slab's 3 methods with dispersion agree on the sign, and span 0.19 eV, or 11% of r²SCAN+rVV10's value. RPBE, without dispersion, has the same sign as r²SCAN+rVV10."}], "rate_constants": {"about": "log₁₀ of rates in s⁻¹ over one saddle at one site, by harmonic transition-state theory. Each takes its method's energies, and r²SCAN+rVV10's quantum vibrations of the atoms that the zero-point terms cover, with those under 50 cm⁻¹ raised to that. The spread is that of the methods with dispersion. It isn't the whole error, since tunnelling, other paths, anharmonic motion and the other atoms' entropy are left out. None is given where a barrier is too low for the theory, or from a molecule that the method binds by under 3kT. They haven't been checked against measurements, and aren't rates of growth or etching.", "tables": [{"of": "From the gas over the saddle. It's for a free site and an ideal gas at 1 Torr, and holds while adsorbed molecules mostly desorb again. None is given where they would mostly fill the site.", "rates": [{"celsius": 25, "log10_per_second": {"r²SCAN+rVV10": null, "HSE06-D3(BJ)": -3.7, "rev-vdW-DF2": -1.8, "RPBE": -12.8}}, {"celsius": 250, "log10_per_second": {"r²SCAN+rVV10": -0.3, "HSE06-D3(BJ)": -1.6, "rev-vdW-DF2": -0.5, "RPBE": -6.8}, "spread_in_decades": 1.3}, {"celsius": 600, "log10_per_second": {"r²SCAN+rVV10": 0.3, "HSE06-D3(BJ)": -0.4, "rev-vdW-DF2": 0.2, "RPBE": -3.5}, "spread_in_decades": 0.7}]}, {"of": "From the path's start over the saddle. The molecule can desorb instead, so this doesn't rank gases by how readily they react.", "rates": [{"celsius": 25, "log10_per_second": {"r²SCAN+rVV10": -1.7, "HSE06-D3(BJ)": -3.2, "rev-vdW-DF2": -1.0, "RPBE": -4.5}, "spread_in_decades": 2.2}, {"celsius": 250, "log10_per_second": {"r²SCAN+rVV10": 4.2, "HSE06-D3(BJ)": 3.3, "rev-vdW-DF2": 4.6, "RPBE": null}, "spread_in_decades": 1.3}, {"celsius": 600, "log10_per_second": {"r²SCAN+rVV10": 7.3, "HSE06-D3(BJ)": 6.8, "rev-vdW-DF2": 7.5, "RPBE": null}, "spread_in_decades": 0.7}]}, {"of": "Backwards from the path's end over the saddle.", "rates": [{"celsius": 25, "log10_per_second": {"r²SCAN+rVV10": -15.2, "HSE06-D3(BJ)": -15.7, "rev-vdW-DF2": -12.3, "RPBE": -16.8}, "spread_in_decades": 3.4}, {"celsius": 250, "log10_per_second": {"r²SCAN+rVV10": -3.5, "HSE06-D3(BJ)": -3.8, "rev-vdW-DF2": -1.8, "RPBE": -4.3}, "spread_in_decades": 2.0}, {"celsius": 600, "log10_per_second": {"r²SCAN+rVV10": 2.8, "HSE06-D3(BJ)": 2.6, "rev-vdW-DF2": 3.8, "RPBE": 2.2}, "spread_in_decades": 1.2}]}]}, "states": {"about": "All of these are r²SCAN+rVV10's, unless a key names another method. An atom's number is its place in the cell, and a bonded neighbour is any atom within about 1.3 times the sum of the covalent radii, which at a saddle can be a mere contact. Energies count from the surface before the step, with any arriving gas far away. An imaginary wavenumber is from DFT's curvature along a direction that the optimiser's model gave, so its size is roughly a lower limit. Stiff vibrations are the harmonic ones above 1300 cm⁻¹, of the atoms around the reacting bonds alone. A slab's gap and edges are those of the whole thin slab at its k-points, surface states and underside included, so they aren't the material's own. Where a molecule has no bound empty level, its LUMO is a state of its box. The dipole is the whole cell's, and is positive where its positive end is on top. Bader's charges are from VASP's smooth valence density, in basins that critic2 found, and in tests lay up to 0.23 e from those of our DFT code (about 6% of Si's, and 10% of H's). ", "in_order": [{"state": "the surface before the step", "is": "a minimum", "lengths_Å": {"Si71–N58": 1.79}, "stiff_vibrations_per_cm": [1571, 3478, 3558], "bonded_neighbours_Å": {"N58": "Si41 1.75, Si61 1.76, Si71 1.79", "Si71": "N66 1.73, N103 1.73, N70 1.79, N58 1.79"}, "bader_charges_e": {"N58": -2.3, "Si71": 3.06}, "gap_eV": {"r²SCAN+rVV10": 3.74, "HSE06-D3(BJ)": 4.34}, "band_edges_from_the_vacuum_eV": {"r²SCAN+rVV10": {"highest_filled": -4.52, "lowest_empty": -0.78}, "HSE06-D3(BJ)": {"highest_filled": -5.17, "lowest_empty": -0.83}}, "dipole_e_Å": 0.48}, {"state": "the arriving gas", "is": "a molecule of H₂O", "lengths_Å": {"O106–H107": 0.96}, "stiff_vibrations_per_cm": [1629, 3778, 3882], "bonded_neighbours_Å": {"O106": "H107 0.96, H108 0.96", "H107": "O106 0.96"}, "bader_charges_e": {"O106": -1.25, "H107": 0.62}, "homo_lumo_gap_eV": {"r²SCAN+rVV10": 7.19, "HSE06-D3(BJ)": 7.95}}, {"state": "the path's start", "is": "a minimum", "energy_eV": -0.73, "lengths_Å": {"Si71–O106": 3.67, "N58–H107": 2.9, "O106–H107": 0.97, "Si71–N58": 1.81}, "stiff_vibrations_per_cm": [1584, 1681, 3346, 3438, 3533, 3603], "bonded_neighbours_Å": {"N58": "Si41 1.75, Si61 1.76, Si71 1.81", "Si71": "N103 1.72, N66 1.73, N70 1.79, N58 1.81", "O106": "H107 0.97, H108 0.98", "H107": "O106 0.97"}, "bader_charges_e": {"N58": -2.3, "Si71": 3.06, "O106": -1.33, "H107": 0.63, "sum over the atoms from the gas": -0.05}, "gap_eV": {"r²SCAN+rVV10": 3.91, "HSE06-D3(BJ)": 4.64}, "dipole_e_Å": 0.15}, {"state": "the saddle", "is": "a saddle", "energy_eV": 0.17, "lengths_Å": {"Si71–O106": 1.88, "N58–H107": 1.36, "O106–H107": 1.15, "Si71–N58": 2.17}, "angles_deg": {"H107–O106–Si71": 83, "N58–Si71–O106": 71, "O106–H107–N58": 139, "Si71–N58–H107": 68}, "imaginary_wavenumber_per_cm": 851, "stiff_vibrations_per_cm": [1493, 1554, 1772, 2876, 3528, 3639], "bonded_neighbours_Å": {"N58": "H107 1.36, Si61 1.73, Si41 1.73, Si71 2.17", "Si71": "N103 1.72, N70 1.80, N66 1.81, N58 2.17, O106 1.88", "O106": "H108 1.01, H107 1.15, Si71 1.88", "H107": "O106 1.15, N58 1.36"}, "bader_charges_e": {"N58": -2.17, "Si71": 3.05, "O106": -1.43, "H107": 0.58, "sum over the atoms from the gas": -0.18}, "gap_eV": {"r²SCAN+rVV10": 3.82, "HSE06-D3(BJ)": 4.44}, "dipole_e_Å": 0.41}, {"state": "the path's end", "is": "a minimum", "energy_eV": -1.55, "lengths_Å": {"Si71–O106": 1.66, "N58–H107": 1.01, "O106–H107": 1.92, "Si71–N58": 3.38}, "stiff_vibrations_per_cm": [1563, 3486, 3499, 3592, 3629], "bonded_neighbours_Å": {"N58": "H107 1.01, Si61 1.69, Si41 1.69", "Si71": "O106 1.66, N103 1.72, N70 1.73, N66 1.75", "O106": "H108 0.97, Si71 1.66", "H107": "N58 1.01"}, "bader_charges_e": {"N58": -2.04, "Si71": 3.13, "O106": -1.49, "H107": 0.49, "sum over the atoms from the gas": -0.34}, "gap_eV": {"r²SCAN+rVV10": 3.68, "HSE06-D3(BJ)": 4.26}, "dipole_e_Å": 0.54}]}, "structures": {"about": "Positions in Å of the reacting groups and the atoms that hold them, with the vacuum along +z. The minima and saddles are r²SCAN+rVV10's. The slab is periodic in its plane, so two bonded atoms may be printed a cell apart.", "the path's start": "Si41 10.52 0.28 10.90; N58 10.47 1.35 12.28; Si61 9.43 2.78 12.29; N66 12.95 2.69 12.57; N70 13.07 -0.02 13.32; Si71 12.00 1.41 13.25; N103 11.52 1.87 14.83; O106 9.25 -0.07 15.17; H107 8.81 0.20 14.35; H108 9.89 -0.74 14.84", "the saddle": "Si41 10.50 0.31 10.91; N58 10.35 1.40 12.25; Si61 9.38 2.83 12.27; N66 12.89 2.62 12.54; N70 13.14 -0.08 13.39; Si71 12.08 1.37 13.55; N103 12.13 2.32 14.98; O106 10.67 0.45 14.37; H107 10.12 0.72 13.40; H108 10.75 -0.56 14.40", "the path's end": "Si41 10.48 0.30 10.87; N58 10.12 1.41 12.10; Si61 9.31 2.89 12.23; N66 12.99 2.62 12.65; N70 13.42 -0.15 13.45; Si71 12.95 1.44 13.95; N103 14.05 2.06 15.12; O106 11.45 1.26 14.64; H107 10.44 1.12 13.01; H108 11.19 0.33 14.75"}, "run_times": ["search for the lowest product with the learned potential PET-MAD and D3(BJ) (108 atoms): 694 s on 16 vCPUs (AMD EPYC).", "search for the step's paths with the learned potential PET-MAD and D3(BJ) (108 atoms): 3,693 s on 16 vCPUs (AMD EPYC).", "starts for a second search with the learned potential PET-MAD and D3(BJ) (108 atoms): 380 s on 8 vCPUs (AMD EPYC).", "searches for saddles and their ends with a learned potential, and not DFT (108 atoms): 81 s on one shared H100.", "single points on a second search's paths with the learned potential PET-MAD and D3(BJ) (108 atoms): 157 s on 4 vCPUs (AMD EPYC).", "r²SCAN+rVV10 relaxation in VASP, with the learned potential PET-MAD choosing the steps, 9 runs (105 to 108 atoms): 192 to 727 s each on 32 vCPUs (AMD EPYC).", "r²SCAN+rVV10 single point in VASP, after a rough start in RPBE, 12 runs (105 to 108 atoms): 135 to 277 s each on 32 vCPUs (AMD EPYC, Intel Xeon).", "r²SCAN+rVV10 relaxation of a molecule in VASP, with the learned potential PET-MAD choosing the steps (3 atoms): 79 s on 8 vCPUs (AMD EPYC).", "r²SCAN+rVV10 single point of a molecule in VASP, after a rough start in RPBE (3 atoms): 91 s on 8 vCPUs (AMD EPYC).", "r²SCAN+rVV10 search for saddles and their ends in VASP, with the learned potential PET-MAD choosing the steps (108 atoms): 3,450 s on 32 vCPUs (AMD EPYC).", "first guesses at the step's saddles with the learned potential PET-MAD and D3(BJ) (108 atoms): 441 s on 16 vCPUs (AMD EPYC).", "relaxations with a learned potential, and not DFT (108 atoms): 57 s on one shared H100.", "checks of the proposed structures with the learned potential PET-MAD and D3(BJ) (108 atoms): 35 s on 8 vCPUs (AMD EPYC).", "rev-vdW-DF2 single point in VASP, after a rough start in RPBE, 5 runs (105 to 108 atoms): 112 to 176 s each on 16 vCPUs (AMD EPYC, Intel Xeon).", "RPBE single point in VASP, after a rough start in RPBE, 5 runs (105 to 108 atoms): 89 to 150 s each on 16 vCPUs (AMD EPYC, Intel Xeon).", "HSE06-D3(BJ) single point in VASP, after a rough start in RPBE, 5 runs (105 to 108 atoms): 142 to 214 s each on 32 vCPUs (AMD EPYC, Intel Xeon).", "rev-vdW-DF2 single point of a molecule in VASP, after a rough start in RPBE (3 atoms): 38 s on 8 vCPUs (Intel Xeon).", "RPBE single point of a molecule in VASP, after a rough start in RPBE (3 atoms): 19 s on 8 vCPUs (Intel Xeon).", "HSE06-D3(BJ) single point of a molecule in VASP, after a rough start in RPBE (3 atoms): 25 s on 8 vCPUs (Intel Xeon).", "r²SCAN+rVV10 force constants by finite differences in VASP, 4 runs (105 to 108 atoms): 2,190 to 4,317 s each on 32 vCPUs (AMD EPYC).", "r²SCAN+rVV10 force constants by finite differences in VASP (3 atoms): 425 s on 8 vCPUs (Intel Xeon)."]}